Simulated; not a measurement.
{"guest": "Zn", "face": "Mo(111)", "about": "Zn in place of Mo, from the face inwards. That bears on whether it gathers at the face of a growing film of Mo, or is buried in it. The face was cut from the crystal with a = 3.15 Å.", "method": "Plane-wave PAW DFT in VASP 6.6.1, with its usual datasets at 450 eV. rev-vdW-DF2 made the structures, from the proposals of the learned potential PET-MAD. RPBE, BEEF-vdW and r²SCAN+rVV10 are single points on those, with all lengths scaled to each one's own lattice. The face is an ideal one, in a small cell with no other defect, and energies are electronic unless they say otherwise. The slab is Mo36, 9.7 Å thick with its lowest 9 atoms held, in a cell of 0.52 nm² by 23.5 Å. Its k-mesh is 3×3 for structures and 5×5 for energies, which are extrapolated from a Gaussian smearing of 0.2 eV, and have a dipole correction. The slab's runs have no spin, and each state was tested for a magnet from one start in rev-vdW-DF2. As the clean slab relaxed, an atom moved by 0.34 Å from the ideal cut. Against rev-vdW-DF2's, lengths are +0.9% in RPBE, +0.6% in BEEF-vdW, +0.0% in r²SCAN+rVV10. The guest is counted from solid Zn, and the atom that it replaces from solid Mo.", "search": "One Mo atom was replaced in each of 4 of its planes. At each site, PET-MAD relaxed 32 starts up to 1.5 Å off the site, and DFT the lowest one or two that stayed within 2.4 Å of it and left the other atoms on theirs. Any structure in which whole planes of the film had slid was set aside, even if lower, since these values are for the unfaulted film. The guest may be lower between the atoms, on top of the face, or where a neighbour has filled the site, none of which is sought here, and nor is any barrier.", "known_errors": ["Our check against measurements, mostly quoted ones, had only lone atoms in pure metals, with no halogen and only two on a lattice site. It added the interstitials' zero-point energies. For the deepest H's energy against the enthalpy of solution in the bulk, in 14 cases (H), rev-vdW-DF2 was off by a mean 0.11 eV (24% of their mean size), and by 21% in the changes between them, which met our mark. The first figure is 42% in RPBE, 52% in BEEF-vdW and 23% in r²SCAN+rVV10. For the face's state against the deepest, beside the enthalpy of segregation, in 15 cases (C, S, Si and H), rev-vdW-DF2 was off by a mean 0.29 eV (23% of their mean size), and by 56% in the changes between them, which missed our mark. The first figure is 25% in RPBE, 25% in BEEF-vdW and 30% in r²SCAN+rVV10. Those on a lattice site were off by 0.70 eV (50%) and 0.75 eV (79%), against measurements that we had marked beforehand as weak.", "In random samples, the differences between a case's states and tops moved by a mean 0.01 eV (1% of their mean size) and at most 0.10 eV, in 174 cases, with two more k-points each way in rev-vdW-DF2. Lone atoms' formation energies then moved by a mean 0.01 eV (1% of their mean size) and at most 0.14 eV, in 171 cases. The Bader charges' grid wasn't tested.", "Our DFT code, a second code with its own datasets, differed on the energies between states and tops by a mean 0.02 eV (1% of their mean size) and at most 0.14 eV, in 122 cases, and in r²SCAN+rVV10 by a mean 0.02 eV (1% of their mean size) and at most 0.15 eV, in 122 cases. It didn't repeat the formation energies.", "On lattice sites, a larger slab moved those differences in rev-vdW-DF2 by a mean 0.11 eV (13% of their mean size) and at most 0.53 eV, in 18 cases, and the formation energies by a mean 0.09 eV (5% of their mean size) and at most 0.59 eV, in 20 cases.", "Between the atoms, a larger slab moved those differences in rev-vdW-DF2 by a mean 0.08 eV (4% of their mean size) and at most 0.37 eV, in 9 cases, and the formation energies by a mean 0.05 eV (4% of their mean size) and at most 0.20 eV, in 9 cases.", "With three times the starts, on the same potential, 1 of 119 states and 1 of 15 tops were new or over 0.05 eV lower."], "sites": [{"site_under_the_outermost_atoms_Å": 0.0, "the_guest_lies": "in the site", "formation_energy_eV": {"rev-vdW-DF2": -0.85, "RPBE": -0.75, "BEEF-vdW": -0.84, "r²SCAN+rVV10": -0.78, "range": "0.10 eV, 12% of their mean size", "signs": "agree"}, "energy_over_that_at_5.2_Å_eV": {"rev-vdW-DF2": -1.78, "RPBE": -1.71, "BEEF-vdW": -1.78, "r²SCAN+rVV10": -1.75, "range": "0.07 eV, 4% of their mean size", "signs": "agree"}, "in_rev-vdW-DF2": {"move_off_the_site_Å": 0.16, "height_over_the_clean_face's_outermost_atoms_Å": 0.16, "nearest_neighbours_Å": {"Mo": [2.63, 2.77, 2.77, 2.77, 3.0, 3.0, 3.0]}, "bader_charge_e": -0.15, "largest_move_of_a_film_atom_Å": 0.07, "it_and_its_neighbours_Å": "Zn 0.00 0.00 0.16; Mo 0.00 0.00 -2.47; Mo -2.62 0.00 -0.73; Mo 1.31 2.27 -0.73; Mo 1.31 -2.27 -0.73; Mo -1.25 2.17 -1.50; Mo 2.51 0.00 -1.50; Mo -1.25 -2.17 -1.50"}}, {"site_under_the_outermost_atoms_Å": 0.7, "the_guest_lies": "in the site", "formation_energy_eV": {"rev-vdW-DF2": -0.09, "RPBE": -0.05, "BEEF-vdW": -0.1, "r²SCAN+rVV10": -0.14, "range": "0.09 eV, of values near zero", "signs": "agree"}, "energy_over_that_at_5.2_Å_eV": {"rev-vdW-DF2": -1.02, "RPBE": -1.01, "BEEF-vdW": -1.03, "r²SCAN+rVV10": -1.1, "range": "0.09 eV, 9% of their mean size", "signs": "agree"}, "in_rev-vdW-DF2": {"move_off_the_site_Å": 0.1, "height_over_the_clean_face's_outermost_atoms_Å": -0.62, "nearest_neighbours_Å": {"Mo": [2.69, 2.7, 2.7, 2.72, 2.73, 2.73, 2.8, 3.12, 3.12, 3.12]}, "bader_charge_e": -0.3, "largest_move_of_a_film_atom_Å": 0.07, "it_and_its_neighbours_Å": "Zn 0.00 0.00 -0.62; Mo -1.31 2.28 -0.02; Mo -1.31 -2.28 -0.02; Mo 2.63 0.00 -0.02; Mo -2.60 0.00 -1.44; Mo 1.30 -2.25 -1.44; Mo 1.30 2.25 -1.44; Mo 0.00 0.00 -3.42; Mo -1.26 -2.19 -2.46; Mo -1.26 2.19 -2.46; Mo 2.53 0.00 -2.46"}}, {"site_under_the_outermost_atoms_Å": 2.5, "the_guest_lies": "in the site", "formation_energy_eV": {"rev-vdW-DF2": 0.95, "RPBE": 0.96, "BEEF-vdW": 0.96, "r²SCAN+rVV10": 0.94, "range": "0.02 eV, 2% of their mean size", "signs": "agree"}, "energy_over_that_at_5.2_Å_eV": {"rev-vdW-DF2": 0.02, "RPBE": 0.0, "BEEF-vdW": 0.02, "r²SCAN+rVV10": -0.02, "range": "0.04 eV, of values near zero", "signs": "too near zero to tell"}, "in_rev-vdW-DF2": {"move_off_the_site_Å": 0.07, "height_over_the_clean_face's_outermost_atoms_Å": -2.52, "nearest_neighbours_Å": {"Mo": [2.62, 2.69, 2.74, 2.74, 2.74, 2.8, 2.8, 2.8, 3.08, 3.08, 3.08, 3.08, 3.09, 3.09]}, "bader_charge_e": -0.1, "largest_move_of_a_film_atom_Å": 0.1, "it_and_its_neighbours_Å": "Zn 0.00 0.00 -2.52; Mo 0.00 0.00 0.10; Mo 0.00 0.00 -5.21; Mo -2.60 0.00 -3.36; Mo 1.30 -2.25 -3.36; Mo 1.30 2.25 -3.36; Mo 2.57 0.00 -1.42; Mo -1.29 -2.23 -1.42; Mo -1.29 2.23 -1.42; Mo -1.27 -2.21 -4.24; Mo 2.55 0.00 -4.24; Mo -1.27 2.21 -4.24; Mo 1.26 -2.19 -0.75; Mo -2.53 0.00 -0.75; Mo 1.26 2.19 -0.75"}}, {"site_under_the_outermost_atoms_Å": 5.2, "the_guest_lies": "in the site", "formation_energy_eV": {"rev-vdW-DF2": 0.93, "RPBE": 0.96, "BEEF-vdW": 0.94, "r²SCAN+rVV10": 0.96, "range": "0.03 eV, 3% of their mean size", "signs": "agree"}, "in_rev-vdW-DF2": {"move_off_the_site_Å": 0.06, "height_over_the_clean_face's_outermost_atoms_Å": -5.14, "nearest_neighbours_Å": {"Mo": [2.7, 2.71, 2.75, 2.75, 2.75, 2.76, 2.76, 2.76, 3.1, 3.1, 3.1, 3.2, 3.2, 3.2]}, "bader_charge_e": -0.17, "largest_move_of_a_film_atom_Å": 0.04, "it_and_its_neighbours_Å": "Zn 0.00 0.00 -5.14; Mo 0.00 0.00 -7.84; Mo 0.00 0.00 -2.43; Mo 2.61 0.00 -4.27; Mo -1.31 2.26 -4.27; Mo -1.31 -2.26 -4.27; Mo 1.29 2.23 -6.13; Mo 1.29 -2.23 -6.13; Mo -2.58 0.00 -6.13; Mo 1.27 2.20 -3.37; Mo -2.55 0.00 -3.37; Mo 1.27 -2.20 -3.37; Mo 2.56 0.00 -7.06; Mo -1.28 2.22 -7.06; Mo -1.28 -2.22 -7.06"}}], "run_times": ["rev-vdW-DF2 single points on a crystal at several volumes in VASP, 2 runs (1 to 2 atoms): 353 to 471 s each on 16 vCPUs (AMD EPYC).", "RPBE single points on a crystal at several volumes in VASP, 2 runs (1 to 2 atoms): 25 to 47 s each on 16 vCPUs (AMD EPYC).", "BEEF-vdW single points on a crystal at several volumes in VASP, 2 runs (1 to 2 atoms): 263 to 420 s each on 16 vCPUs (AMD EPYC, Intel Xeon).", "r²SCAN+rVV10 single points on a crystal at several volumes in VASP, 2 runs (1 to 2 atoms): 94 to 166 s each on 16 vCPUs (AMD EPYC).", "a search with the learned potential PET-MAD, 5 runs (36 atoms): 26 to 39 s each on 16 vCPUs (AMD EPYC).", "rev-vdW-DF2 relaxation of a slab in VASP, with the learned potential PET-MAD choosing the steps, 6 runs (36 atoms): 427 to 806 s each on 16 vCPUs (AMD EPYC, Intel Xeon).", "rev-vdW-DF2 single point on a slab in VASP, with Bader's charges by critic2, 10 runs (36 atoms): 460 to 1,167 s each on 16 vCPUs (AMD EPYC, Intel Xeon).", "RPBE, BEEF-vdW and r²SCAN+rVV10 single points on a slab in VASP, 5 runs (36 atoms): 1,869 to 4,676 s each on 16 vCPUs (AMD EPYC, Intel Xeon).", "rev-vdW-DF2 test for spin in VASP, 5 runs (36 atoms): 1,207 to 6,101 s each on 16 vCPUs (AMD EPYC, Intel Xeon)."]}